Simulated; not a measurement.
{"formula": "Dy2O3", "space_group": "P-3m1", "property": "point defect", "of": {"defect": "interstitial H"}, "method": {"name": "HSE06 supercell at one k-point, with the atoms held where r²SCAN left them after a search in PBEsol, and corrected for its size", "program": "VASP 6.6.1, with our DFT code for the band gap and the permittivities, and pydefect 0.10.1 for the correction", "known_error": "Hydrogen's levels were 0.09 eV from measured ones on average in eight semiconductors, though in wide gaps it came out deep where a shallow state is also seen."}, "notes": ["Charges from +1 to −1 were calculated, in a supercell of 70 atoms whose images lie 9.7 Å apart. There, at one mean-value k-point, away from Γ, VASP relaxed twelve defect structures with PBEsol, and then, with r²SCAN, the best at each charge that the defect held. A relaxation stops, often at its first step in the second functional, once it is predicted to gain under 4 meV more in the first or 8 meV in the second, and that gain is counted. One that runs out of steps may have up to 50 meV left. The size correction (after Kumagai and Oba) uses a static permittivity of 18.4 to 18.8 by axis.", "Only its likeliest places were calculated, so a lower one may have been missed. Only the nearest neighbours are listed, so longer bonds may be left out.", "The remaining notes are on the crystal's structure and ground state.", "Dy is calculated as trivalent, with its 4f electrons held in the core, so their moment and levels are left out. Its PAW file is pslibrary's, regenerated with an added f projector that was set by agreement with VASP.", "The gap in r²SCAN is usually too narrow, but the 4f levels that are left out, above all Pr's and Tb's, can really lie inside a wide gap, and make the real one narrower still."], "caution": "Some of these results are doubtful; see the notes after them.", "values": {"host_band_gap_eV": 5.75, "stable_charges": [1, -1], "transition_levels": [{"charges": "+1/-1", "above_valence_band_eV": 3.44, "below_conduction_band_eV": 2.31}]}, "structure": {"cell": {"a": 3.656, "c": 5.808}, "sites": [["Dy", "2d", "1/3", "2/3", 0.2491], ["O", "1a", 0, 0, 0], ["O", "2d", "1/3", "2/3", 0.6459]], "relaxed_in": "r²SCAN", "starting_structure": "a calculated one from the Open Quantum Materials Database"}, "ground_state": {"method": "r²SCAN", "program": "our DFT code", "energy_above_hull_meV_per_atom": 44, "magnetic_order_without_4f_moments": "none"}, "notes_on_the_results": {"notes": ["VASP then ran HSE06 on three of the defect's structures and on the perfect cell, with the atoms held. Those are the states that were stable in r²SCAN or might become so, and the hybrid hasn't tested any other charge. The valence-band top is the perfect cell's highest level, moved by r²SCAN's step from its k-point to the true top, and the gap of 5.7 eV is HSE06's by our DFT code. The 4f electrons of Dy are held in the core, so any band edge, level or trapping that they would bring is left out.", "As the Fermi level rises through the gap, the defect's charge goes from +1 to −1. (+1/−1) lies 3.44 eV above the valence-band top and 2.31 eV below the conduction-band bottom. It takes more than one electron at once (negative U), and there the charge 0 lies 1.32 eV higher.", "Counting from the valence-band top, the study from r²SCAN's energies, in the same gap, has (+1/−1) at 3.35 eV.", "At a charge of +1, it has 1 O at 0.99 Å. At a charge of −1, it has 8 O at 2.38 to 2.89 Å and 6 Dy at 2.43 to 2.48 Å.", "HSE06 often makes so wide a gap too narrow, by a few tenths of an eV or, in the widest, by over 2 eV, so levels may lie further from one edge or both than is given, and one just inside the true gap may be missed.", "The remaining notes are on the crystal's structure and ground state.", "The crystal lies 44 meV per atom above another structure of this formula, one from the Materials Project in space group Ia-3."]}, "run_times": {"this_property": ["Our DFT code, r²SCAN single point (5 atoms, 196 k-points): 5 s on 4 vCPUs (AMD EPYC).", "Our DFT code, HSE06 single point with band energies (5 atoms, 100 k-points, bands at 3 k-points): 19 s on 16 vCPUs (AMD EPYC).", "Our DFT code, r²SCAN single point with band energies (5 atoms, 320 k-points, bands at 4 k-points): 5 s on 4 vCPUs (AMD EPYC).", "Our DFT code, r²SCAN DFPT Γ-point phonons, permittivity and Born charges with their ground state (5 atoms, 196 k-points, 256-point k-mesh for the field's response in a reduced basis, 864-point k-mesh for the sum of the electric susceptibility): 90 s on 4 vCPUs (AMD EPYC).", "pydefect, finite-size charge corrections, 14 runs: 2 to 3 s each on 4 vCPUs, summing to 36 s.", "Its runs, timed or not, include those on the perfect crystal, and the semilocal search for the defect's structures."]}}